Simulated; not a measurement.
{"material": "Ca(111) on B-ended W₂B(001) (CuAl₂ structure)", "family": "metal films on borides", "design": {"metal": "Ca(111)", "substrate": "W2B(001):B"}, "interface": "Ca(111) on B-ended W₂B(001) (CuAl₂ structure)", "metal_structure": "fcc", "model": "A clean film on a clean face, at 0 K. It is strained to a common cell with at least six of its atoms to a layer, and never to a smaller one or a multiple of that, even where the two lattices match, so it usually meets the face at many different sites. The work of adhesion is the work to part them, or twice the metal's surface energy if that is less. The contact angle follows from it by the Young–Dupré equation.", "method": "r²SCAN+rVV10 with PAW at 450 eV, in the DFT code. The learned potential PET-MAD searched for the face's reconstruction and the film's placing, and DFT relaxed the lowest that it found, with the ceramic's lower half held and the film's outer layers rigid. There is no dipole correction. Each material's crystal and surface energy, and an insulator's band edges, were calculated once beforehand, and aren't among this design's timed runs.", "check_against_measurements": {"summary": "The work of adhesion was compared with published wetting, mostly read at second hand (Samsonov 1973, Passerone 2006 and 2007, and others). Nearly all is of liquid drops, whose works were divided by 0.78, the median ratio of the liquids' measured tensions to the calculated surface energies. On 18 pairs, changes were 1.21 J/m² off, against 1.36 for predicting none. All 18 were calculated to wet fully, though 13 were measured at over 90°, perhaps on oxidised faces. Each value is then twice the metal's surface energy, whatever the substrate. With one disputed pair, Cu on TiB₂, the method is no better than predicting no change. The height is unchecked. Those pairs are all on TiB₂, ZrB₂ and HfB₂, so the other borides are unchecked, as are films of Sb, Bi and compounds.", "properties": {"work of adhesion": {"bar": "missed, with an error in a change of 1.21 J/m² where at most 0.45 was allowed, and 55% of signs right where 80% were needed", "least_change_taken_as_resolved": "1.3 J/m²"}}}, "warnings": ["This face's ending names its highest atoms, or an ionic crystal's highest cation, which needn't make up its whole outer plane.", "To fit the cell, the film is strained by over 7% in one direction, far more than a thick film would hold. The work to part is that strained film's, while the metal's surface energy, which sets the contact angle and caps the work of adhesion, is the unstrained one."], "caution": "Some of these results are doubtful; see the notes after them.", "work_of_adhesion_J_per_m2": 1.12, "work_to_part_J_per_m2": 2.37, "work_to_part_before_sides_relax_J_per_m2": 2.72, "work_to_part_by_PET_MAD_J_per_m2": 2.08, "given_back_as_sides_relax_J_per_m2": {"film": 0.23, "ceramic": 0.12}, "contact_angle_degrees": 0, "metal_surface_energy_J_per_m2": 0.56, "ceramic_surface_energy_mean_of_both_faces_J_per_m2": 3.58, "first_layer_above_highest_ceramic_atom_angstrom": 1.81, "first_layer_to_nearest_ceramic_atom": {"Ca–W": {"least_angstrom": 2.9, "mean_angstrom": 3.01, "film_atoms": 9, "film_atoms_near_the_least": 9, "near_means_within_angstrom": 0.35}, "Ca–B": {"least_angstrom": 2.63, "mean_angstrom": 2.84, "film_atoms": 9, "film_atoms_near_the_least": 7, "near_means_within_angstrom": 0.35}}, "in_the_top_angstrom_of_a_cell_of_the_bare_face": "2 B and 4 W", "area_angstrom2": 123.2, "film_principal_strains": [0.0892, -0.0567], "angle_as_laid_between_film_shortest_in_plane_bond_and_face_shortest_repeat_degrees": 0.0, "k_mesh": [3, 3, 1], "crystals": ["W₂B is indexed in I4/mcm, with a = 5.551 Å, c = 4.748 Å, as DFT relaxed it. It started from the Crystallography Open Database's entry 1511333, which PET-MAD relaxed first."], "structure_relaxed_by_PET_MAD": {"cell_angstrom": [[-11.102, 0.0, 0.0], [-5.551, -11.102, 0.0], [0.0, 0.0, 30.582]], "elements": ["W", "W", "W", "W", "W", "W", "W", "W", "W", "W", "W", "W", "W", "W", "W", "W", "B", "B", "B", "B", "B", "B", "B", "B", "W", "W", "W", "W", "W", "W", "W", "W", "W", "W", "W", "W", "W", "W", "W", "W", "B", "B", "B", "B", "B", "B", "B", "B", "W", "W", "W", "W", "W", "W", "W", "W", "W", "W", "W", "W", "W", "W", "W", "W", "B", "B", "B", "B", "B", "B", "B", "B", "W", "W", "W", "W", "W", "W", "W", "W", "W", "W", "W", "W", "W", "W", "W", "W", "B", "B", "B", "B", "B", "B", "B", "B", "Ca", "Ca", "Ca", "Ca", "Ca", "Ca", "Ca", "Ca", "Ca", "Ca", "Ca", "Ca", "Ca", "Ca", "Ca", "Ca", "Ca", "Ca", "Ca", "Ca", "Ca", "Ca", "Ca", "Ca", "Ca", "Ca", "Ca", "Ca", "Ca", "Ca", "Ca", "Ca", "Ca", "Ca", "Ca", "Ca"], "positions_angstrom": [[-6.58, -3.646, 5.502], [-12.13, -3.646, 5.502], [-6.58, -9.197, 5.502], [-12.13, -9.197, 5.502], [-10.066, -1.9, 5.5], [-4.515, -1.9, 5.5], [-10.066, -7.45, 5.5], [-4.515, -7.45, 5.5], [-9.2, -4.514, 5.5], [-3.649, -4.514, 5.5], [-9.2, -10.065, 5.5], [-14.75, -10.065, 5.5], [-7.458, -1.028, 5.502], [-1.908, -1.028, 5.502], [-7.458, -6.579, 5.502], [-13.009, -6.579, 5.502], [-8.325, -2.774, 6.728], [-2.774, -2.774, 6.728], [-8.325, -8.325, 6.728], [-13.876, -8.325, 6.728], [-11.101, -5.549, 6.361], [-5.55, -5.549, 6.361], [-11.101, -11.1, 6.361], [-5.55, -11.1, 6.361], [-9.303, -0.936, 7.799], [-3.752, -0.936, 7.799], [-9.303, -6.487, 7.799], [-3.752, -6.487, 7.799], [-7.346, -4.613, 7.797], [-12.897, -4.613, 7.797], [-7.346, -10.164, 7.797], [-12.897, -10.164, 7.797], [-6.488, -1.797, 7.798], [-0.937, -1.797, 7.798], [-6.488, -7.348, 7.798], [-12.038, -7.348, 7.798], [-10.165, -3.754, 7.798], [-4.614, -3.754, 7.798], [-10.165, -9.305, 7.798], [-15.716, -9.305, 7.798], [-11.102, -5.551, 9.002], [-5.551, -5.551, 9.002], [-5.551, 0.0, 9.002], [0.0, 0.0, 9.002], [-8.326, -2.775, 9.002], [-2.775, -2.775, 9.002], [-8.326, -8.326, 9.002], [-13.877, -8.326, 9.002], [-6.51, -3.714, 10.206], [-12.043, -3.721, 10.213], [-6.51, -9.264, 10.199], [-12.052, -9.266, 10.215], [-10.146, -1.835, 10.215], [-4.605, -1.836, 10.195], [-10.157, -7.376, 10.222], [-4.602, -7.393, 10.19], [-9.266, -4.596, 10.228], [-3.707, -4.612, 10.186], [-9.268, -10.148, 10.21], [-14.807, -10.156, 10.208], [-7.392, -0.945, 10.222], [-1.836, -0.942, 10.198], [-7.402, -6.489, 10.2], [-12.926, -6.497, 10.216], [-8.325, -2.773, 11.447], [-2.764, -2.79, 11.386], [-8.348, -8.306, 11.428], [-13.868, -8.332, 11.41], [-11.088, -5.547, 11.434], [-5.564, -5.555, 11.365], [-5.557, -0.001, 11.398], [-11.088, 0.004, 11.377], [-9.28, -0.945, 12.614], [-3.733, -0.974, 12.533], [-9.28, -6.483, 12.631], [-3.75, -6.523, 12.529], [-7.356, -4.59, 12.6], [-12.921, -4.603, 12.582], [-7.364, -10.123, 12.546], [-12.91, -10.144, 12.603], [-6.473, -1.841, 12.557], [-0.976, -1.805, 12.533], [-6.507, -7.376, 12.509], [-12.065, -7.353, 12.581], [-10.161, -3.71, 12.59], [-4.575, -3.759, 12.5], [-10.142, -9.288, 12.556], [-15.709, -9.266, 12.539], [-11.112, -5.533, 13.523], [-5.536, -5.561, 13.387], [-11.062, -11.106, 13.386], [-5.58, -11.113, 13.323], [-8.306, -2.752, 13.392], [-2.795, -2.781, 13.386], [-8.334, -8.328, 13.425], [-13.887, -8.335, 13.394], [-19.683, -10.904, 15.252], [-17.784, -7.16, 15.449], [-21.642, -14.476, 15.328], [-15.694, -10.079, 15.49], [-13.804, -6.292, 15.293], [-17.469, -14.009, 15.304], [-23.878, -11.739, 15.342], [-21.78, -7.947, 15.237], [-25.535, -15.587, 15.352], [-22.149, -12.506, 18.761], [-20.283, -8.818, 18.728], [-23.994, -16.209, 18.801], [-18.474, -12.484, 18.726], [-16.624, -8.772, 18.838], [-20.341, -16.18, 18.749], [-25.912, -12.619, 18.613], [-24.061, -8.901, 18.548], [-27.761, -16.335, 18.554], [-24.068, -14.07, 21.878], [-22.218, -10.37, 21.878], [-20.368, -6.669, 21.878], [-20.368, -14.07, 21.878], [-18.518, -10.37, 21.878], [-16.667, -6.669, 21.878], [-16.667, -14.07, 21.878], [-14.817, -10.37, 21.878], [-12.967, -6.669, 21.878], [-20.368, -11.603, 25.082], [-18.518, -7.903, 25.082], [-22.218, -15.304, 25.082], [-16.667, -11.603, 25.082], [-14.817, -7.903, 25.082], [-18.518, -15.304, 25.082], [-24.068, -11.603, 25.082], [-22.218, -7.903, 25.082], [-25.919, -15.304, 25.082]]}, "structure_relaxed_by_DFT": {"cell_angstrom": [[-11.102, 0.0, 0.0], [-5.551, -11.102, 0.0], [0.0, 0.0, 30.582]], "elements": ["W", "W", "W", "W", "W", "W", "W", "W", "W", "W", "W", "W", "W", "W", "W", "W", "B", "B", "B", "B", "B", "B", "B", "B", "W", "W", "W", "W", "W", "W", "W", "W", "W", "W", "W", "W", "W", "W", "W", "W", "B", "B", "B", "B", "B", "B", "B", "B", "W", "W", "W", "W", "W", "W", "W", "W", "W", "W", "W", "W", "W", "W", "W", "W", "B", "B", "B", "B", "B", "B", "B", "B", "W", "W", "W", "W", "W", "W", "W", "W", "W", "W", "W", "W", "W", "W", "W", "W", "B", "B", "B", "B", "B", "B", "B", "B", "Ca", "Ca", "Ca", "Ca", "Ca", "Ca", "Ca", "Ca", "Ca", "Ca", "Ca", "Ca", "Ca", "Ca", "Ca", "Ca", "Ca", "Ca", "Ca", "Ca", "Ca", "Ca", "Ca", "Ca", "Ca", "Ca", "Ca", "Ca", "Ca", "Ca", "Ca", "Ca", "Ca", "Ca", "Ca", "Ca"], "positions_angstrom": [[-6.58, -3.646, 5.502], [-12.13, -3.646, 5.502], [-6.58, -9.197, 5.502], [-12.13, -9.197, 5.502], [-10.066, -1.9, 5.5], [-4.515, -1.9, 5.5], [-10.066, -7.45, 5.5], [-4.515, -7.45, 5.5], [-9.2, -4.514, 5.5], [-3.649, -4.514, 5.5], [-9.2, -10.065, 5.5], [-14.75, -10.065, 5.5], [-7.458, -1.028, 5.502], [-1.908, -1.028, 5.502], [-7.458, -6.579, 5.502], [-13.009, -6.579, 5.502], [-8.325, -2.774, 6.728], [-2.774, -2.774, 6.728], [-8.325, -8.325, 6.728], [-13.876, -8.325, 6.728], [-11.101, -5.549, 6.361], [-5.55, -5.549, 6.361], [-11.101, -11.1, 6.361], [-5.55, -11.1, 6.361], [-9.303, -0.936, 7.799], [-3.752, -0.936, 7.799], [-9.303, -6.487, 7.799], [-3.752, -6.487, 7.799], [-7.346, -4.613, 7.797], [-12.897, -4.613, 7.797], [-7.346, -10.164, 7.797], [-12.897, -10.164, 7.797], [-6.488, -1.797, 7.798], [-0.937, -1.797, 7.798], [-6.488, -7.348, 7.798], [-12.038, -7.348, 7.798], [-10.165, -3.754, 7.798], [-4.614, -3.754, 7.798], [-10.165, -9.305, 7.798], [-15.716, -9.305, 7.798], [-11.102, -5.551, 9.002], [-5.551, -5.551, 9.002], [-5.551, 0.0, 9.002], [0.0, 0.0, 9.002], [-8.326, -2.775, 9.002], [-2.775, -2.775, 9.002], [-8.326, -8.326, 9.002], [-13.877, -8.326, 9.002], [-6.515, -3.728, 10.198], [-12.046, -3.726, 10.198], [-6.514, -9.274, 10.186], [-12.06, -9.282, 10.207], [-10.134, -1.818, 10.209], [-4.599, -1.831, 10.188], [-10.151, -7.371, 10.21], [-4.594, -7.38, 10.182], [-9.273, -4.59, 10.214], [-3.719, -4.605, 10.18], [-9.279, -10.147, 10.196], [-14.819, -10.15, 10.196], [-7.384, -0.956, 10.21], [-1.823, -0.95, 10.185], [-7.39, -6.5, 10.188], [-12.922, -6.507, 10.201], [-8.324, -2.772, 11.433], [-2.763, -2.786, 11.361], [-8.351, -8.312, 11.398], [-13.866, -8.333, 11.394], [-11.091, -5.547, 11.404], [-5.563, -5.555, 11.349], [-5.562, -0.006, 11.386], [-11.088, 0.006, 11.37], [-9.295, -0.965, 12.617], [-3.744, -0.99, 12.521], [-9.29, -6.496, 12.602], [-3.764, -6.545, 12.522], [-7.345, -4.578, 12.589], [-12.908, -4.59, 12.557], [-7.352, -10.103, 12.531], [-12.902, -10.133, 12.601], [-6.482, -1.84, 12.543], [-0.994, -1.79, 12.518], [-6.522, -7.369, 12.493], [-12.075, -7.346, 12.554], [-10.152, -3.718, 12.561], [-4.555, -3.774, 12.492], [-10.129, -9.302, 12.541], [-15.698, -9.274, 12.515], [-11.11, -5.538, 13.508], [-5.539, -5.556, 13.394], [-11.066, -11.105, 13.396], [-5.583, -11.109, 13.343], [-8.31, -2.761, 13.407], [-2.782, -2.78, 13.404], [-8.345, -8.327, 13.431], [-13.878, -8.328, 13.415], [-19.655, -10.913, 15.218], [-17.764, -7.173, 15.442], [-21.643, -14.446, 15.323], [-15.589, -9.978, 15.453], [-13.752, -6.184, 15.247], [-17.353, -13.926, 15.27], [-23.914, -11.801, 15.332], [-21.848, -8.014, 15.215], [-25.54, -15.666, 15.332], [-22.166, -12.489, 18.715], [-20.286, -8.804, 18.663], [-24.003, -16.195, 18.747], [-18.502, -12.514, 18.697], [-16.639, -8.799, 18.82], [-20.359, -16.208, 18.718], [-25.929, -12.624, 18.572], [-24.069, -8.89, 18.512], [-27.769, -16.326, 18.546], [-24.062, -14.063, 21.845], [-22.212, -10.363, 21.845], [-20.362, -6.662, 21.845], [-20.362, -14.063, 21.845], [-18.511, -10.363, 21.845], [-16.661, -6.662, 21.845], [-16.661, -14.063, 21.845], [-14.811, -10.363, 21.845], [-12.96, -6.662, 21.845], [-20.362, -11.596, 25.048], [-18.511, -7.896, 25.048], [-22.212, -15.297, 25.048], [-16.661, -11.596, 25.048], [-14.811, -7.896, 25.048], [-18.511, -15.297, 25.048], [-24.062, -11.596, 25.048], [-22.212, -7.896, 25.048], [-25.912, -15.297, 25.048]]}, "work_of_adhesion_is_capped": "The calculated work to part is larger than the metal's own work of cohesion, so the work of adhesion is the latter. The work to part is the interface's, and a margin of under about 0.1 J/m² doesn't settle which would break first.", "notes_on_the_results": {"warnings": ["The first layer's atoms have moved sideways against one another by 0.8 Å in rms, so that layer has turned or rearranged under the rest of the film, and the results are for that structure. In PET-MAD this placing takes 2.08 J/m² to part, against a median of 2.06 for all 16.", "The ceramic's top, from which the height is taken, is at its highest B, and 0.22 Å above the bare face's. Of the atoms in its outer 1 Å, 7 of 8 B have risen by 0.12 to 0.24 Å. The rest have kept their heights within 0.1 Å."]}, "run_times": ["search of a film's placings with PET-MAD (132 atoms): 121 s on 16 vCPUs (AMD EPYC).", "r²SCAN+rVV10 relaxation of a slab, 5 runs (36 to 132 atoms): 26 to 738 s each on 16 vCPUs (AMD EPYC, Intel Xeon)."]}